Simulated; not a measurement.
{"material": "amorphous SiO₂/largely crystalline HfO₂ with an oxide layer of 75% Zr and 25% Pb", "family": "dipole layers between amorphous silica and largely crystalline hafnia", "design": {"dopant": "Zr", "codopant": "Pb", "share": 25}, "added_cations_1e14_per_cm2": {"Pb": 1.81, "Zr": 5.44}, "method": "Learned potentials made this structure. NEP89 quenched the two films, and PET-MAD relaxed them, and then, with every mass set to 25 u, melted the middle of the stack at 5000 K, held it at 3200 K for 4.5 ps, cooled it to 1400 K in 9 ps and then to 100 K, and relaxed it. r²SCAN at 500 eV (PAW, Γ point, dipole correction) then relaxed it for up to 12 steps, towards 0.12 eV/Å. Atoms tagged 0 stayed where the potentials put them, and those tagged 2 moved as one body. The undoped stacks' and crystalline oxides' values were calculated beforehand in the DFT code, with the same PAW files. A threshold shift is the vacuum step of a blank, which is the same stack with a layer of HfO₂, less this stack's.", "check_against_measurements": "This method missed its check: for six elements, differences between mean shifts were 0.32 V off, where 0.25 was allowed and predicting no change gives 0.44. That supports a large change's direction, and not its size. The other quantities are unchecked. No measured shift was compared for Pb. No measured shift was compared for Zr.", "limits": "There is no silicon channel, gate metal or fixed charge, and the layer was put at the interface by hand. The potentials have no explicit long-range electrostatics. PET-MAD's energies favour large dipoles more than r²SCAN's do, so it probably exaggerates differences between layers. The slab's free faces can set its gap. The melt's height is fixed by an assumed volume for each oxide, which the added thickness mostly repeats.", "note": "This is one small glass. Its step scatters from glass to glass by 0.6 to 1.2 V, depending on the layer, so only the mean of many is a prediction. A state's shares are as the DFT code divides it among the atoms, and another division would give other shares.", "zero_of_the_shifts": "The blank only adds HfO₂ to HfO₂, which should shift nothing, yet its vacuum step lies 0.26 ± 0.05 V from that of the stack with no layer, for an unknown cause. So the zero of these shifts is unsure by about that much, and those from the blank were mostly more negative than the measured ones. This layer's mean shift is negative from the blank and positive from the stack with no layer, so the calculation doesn't show which way it moves a threshold.", "threshold_shift_of_all_cells_V": {"mean": -0.246, "standard_error": 0.059, "cells": 128, "mean_from_the_stack_with_no_layer": 0.019}, "r2SCAN": {"vacuum_step_hafnia_less_silica_eV": -0.571, "slab_gap_eV": 3.72, "highest_filled_state_shares": {"O": 0.96, "Si": 0.0, "Hf": 0.04, "Zr": 0.0, "Pb": 0.0}, "lowest_empty_state_shares": {"O": 0.41, "Si": 0.0, "Hf": 0.17, "Zr": 0.07, "Pb": 0.35}, "threshold_shift_V": -1.055, "largest_force_left_eV_per_angstrom": 0.114, "dopants": {"Pb": {"effective_coordination_number": 3.9, "oxygen_bond_angstrom": 2.418, "share_of_its_oxygens_on_Si": 0.38, "share_of_its_oxygens_on_Hf": 0.25}, "Zr": {"effective_coordination_number": 4.9, "oxygen_bond_angstrom": 2.053, "share_of_its_oxygens_on_Si": 0.28, "share_of_its_oxygens_on_Hf": 0.6}}, "Si_O_Si_bridges": 43, "oxygens_on_one_Si": 10, "O_O_bonds": 0}, "structure_from_the_learned_potentials": {"cell_angstrom": [10.5, 10.5, 30.0], "elements": "O Si O O O O O O O O O O O Si Si Si O O Si Si O O O O Si Si O Si Si O Si O Si O O O O Si O Si Si O O O Si O O O O O Si O O O O O O O Si O Si O Si O O Si Si Si Si O O O O Hf O O O Hf O O O Hf O O Hf O O Hf Hf O O Hf O O O O Hf O O O O Hf Hf O Hf O Hf Hf O Hf O O O Hf O O Hf O O Hf O O O Hf Hf O Hf O O O O Hf Hf O O Hf O O O O O Hf O O Zr O O O Zr Zr O O O Pb Zr Pb O O O O Zr O O O O Zr", "tags": "1001100011101111001100100000111001101100011111010110100111100001110011001211212221112211222111111221212222212112122211212211211122122112211122211111111111111111111111", "positions_angstrom": [[6.33, 1.397, 12.484], [8.002, 7.991, 6.318], [7.133, 3.147, 7.689], [7.837, 6.608, 9.731], [9.949, 4.71, 12.84], [8.863, 3.274, 5.781], [6.727, 7.056, 5.931], [1.797, 2.548, 8.768], [8.123, 7.505, 12.381], [3.163, 4.468, 10.858], [1.807, 6.745, 10.796], [3.029, 1.208, 6.854], [2.422, 8.36, 12.936], [5.888, 10.353, 12.342], [9.499, 3.29, 12.233], [2.35, 5.413, 14.678], [7.755, 9.486, 5.656], [6.931, 1.698, 5.432], [4.693, 4.499, 11.362], [7.33, 8.116, 13.701], [6.109, 5.636, 8.064], [7.339, 0.576, 7.792], [10.215, 2.583, 10.898], [2.779, 5.827, 8.67], [5.842, 5.8, 6.477], [6.678, 1.872, 8.559], [9.803, 2.257, 8.237], [6.895, 0.259, 6.234], [4.687, 9.171, 9.824], [0.09, 7.291, 12.622], [1.703, 7.047, 12.36], [10.271, 7.116, 8.449], [10.006, 3.238, 6.918], [4.381, 10.172, 12.949], [4.851, 4.504, 12.974], [5.298, 10.439, 6.236], [5.595, 5.67, 10.739], [6.763, 2.472, 11.36], [10.113, 4.796, 7.364], [2.876, 5.554, 7.07], [8.895, 7.682, 9.107], [7.312, 1.788, 10.019], [7.896, 3.455, 11.915], [5.821, 9.916, 10.772], [9.469, 8.337, 11.933], [9.736, 2.187, 13.376], [8.03, 8.326, 7.902], [1.672, 1.182, 15.058], [1.516, 6.285, 6.485], [9.735, 9.716, 12.639], [2.962, 9.712, 12.235], [4.183, 9.732, 8.401], [5.376, 3.129, 10.867], [0.881, 2.665, 6.269], [4.234, 6.1, 6.346], [9.444, 8.561, 10.342], [5.922, 7.377, 13.969], [3.342, 9.247, 10.729], [2.076, 5.349, 10.021], [3.01, 3.944, 6.876], [10.464, 6.344, 7.025], [6.355, 4.455, 5.662], [4.367, 0.51, 7.439], [5.826, 4.991, 16.44], [1.921, 0.392, 12.498], [6.242, 6.425, 9.472], [2.219, 2.569, 7.188], [7.271, 3.165, 6.076], [0.34, 2.945, 9.448], [5.371, 7.78, 9.432], [9.401, 7.14, 6.019], [5.075, 1.674, 8.342], [0.699, 4.537, 9.774], [9.135, 10.018, 24.14], [5.245, 3.024, 18.39], [3.844, 7.359, 20.87], [5.635, 8.555, 22.747], [0.291, 3.284, 19.055], [2.135, 0.778, 22.56], [2.136, 3.303, 22.748], [7.386, 0.812, 24.516], [8.657, 5.494, 20.226], [2.153, 7.131, 18.714], [2.094, 3.823, 14.767], [7.384, 7.436, 23.036], [3.883, 6.063, 24.508], [9.578, 5.613, 16.213], [5.589, 5.54, 14.487], [2.136, 10.02, 24.141], [3.886, 8.87, 24.568], [9.133, 0.772, 22.557], [3.863, 8.718, 18.899], [7.158, 1.912, 20.832], [10.341, 8.012, 17.743], [8.442, 7.838, 14.825], [9.282, 9.711, 20.115], [7.812, 4.85, 16.77], [3.885, 0.812, 24.512], [2.135, 8.553, 22.749], [6.993, 0.435, 17.413], [5.636, 6.029, 22.555], [2.248, 5.955, 20.446], [3.885, 2.188, 23.041], [9.135, 3.298, 22.752], [5.635, 4.772, 24.137], [7.382, 3.622, 24.567], [3.884, 7.439, 23.038], [0.738, 6.298, 17.314], [7.384, 8.87, 24.563], [5.693, 6.585, 20.253], [7.712, 2.956, 16.601], [0.386, 3.619, 24.567], [7.535, 7.129, 20.924], [5.636, 10.021, 24.14], [9.137, 8.549, 22.749], [0.382, 6.06, 24.517], [9.005, 1.138, 20.466], [10.282, 5.328, 18.774], [9.138, 6.022, 22.556], [0.285, 8.623, 19.54], [2.129, 6.027, 22.558], [3.886, 3.622, 24.566], [0.45, 1.805, 20.832], [4.262, 4.9, 17.764], [0.385, 7.433, 23.042], [2.002, 9.639, 19.72], [5.603, 3.15, 20.346], [4.223, 4.934, 19.881], [0.386, 8.869, 24.568], [7.384, 6.063, 24.508], [3.874, 2.302, 20.974], [2.135, 4.771, 24.14], [7.384, 2.185, 23.042], [9.68, 1.332, 18.613], [6.769, 4.731, 20.55], [0.386, 2.184, 23.041], [5.635, 3.304, 22.746], [1.597, 4.175, 20.267], [4.142, 0.35, 19.234], [0.436, 7.108, 20.844], [5.638, 0.778, 22.559], [9.135, 4.77, 24.14], [0.383, 0.81, 24.512], [7.652, 5.905, 18.488], [5.032, 0.984, 17.539], [7.621, 5.211, 14.634], [1.132, 6.35, 15.23], [10.485, 2.981, 16.945], [8.798, 1.37, 16.859], [0.132, 0.545, 13.838], [6.936, 9.629, 13.312], [3.966, 2.018, 16.195], [1.977, 2.009, 18.499], [3.454, 2.007, 13.799], [9.472, 6.092, 14.264], [6.811, 8.529, 17.544], [9.082, 3.503, 20.045], [5.754, 8.589, 19.558], [2.28, 4.634, 17.406], [3.749, 5.779, 15.4], [1.882, 2.606, 16.462], [4.793, 6.764, 18.246], [4.562, 9.46, 17.157], [9.571, 0.242, 15.474], [2.348, 5.79, 13.1], [2.429, 1.108, 20.237]]}, "structure_after_r2SCAN": {"cell_angstrom": [10.5, 10.5, 30.0], "elements": "O Si O O O O O O O O O O O Si Si Si O O Si Si O O O O Si Si O Si Si O Si O Si O O O O Si O Si Si O O O Si O O O O O Si O O O O O O O Si O Si O Si O O Si Si Si Si O O O O Hf O O O Hf O O O Hf O O Hf O O Hf Hf O O Hf O O O O Hf O O O O Hf Hf O Hf O Hf Hf O Hf O O O Hf O O Hf O O Hf O O O Hf Hf O Hf O O O O Hf Hf O O Hf O O O O O Hf O O Zr O O O Zr Zr O O O Pb Zr Pb O O O O Zr O O O O Zr", "tags": "1001100011101111001100100000111001101100011111010110100111100001110011001211212221112211222111111221212222212112122211212211211122122112211122211111111111111111111111", "positions_angstrom": [[6.215, 1.248, 12.509], [8.002, 7.991, 6.318], [7.133, 3.147, 7.689], [7.824, 6.599, 9.708], [9.753, 4.562, 13.007], [8.863, 3.274, 5.781], [6.727, 7.056, 5.931], [1.797, 2.548, 8.768], [7.837, 7.522, 12.279], [3.137, 4.478, 10.86], [1.679, 6.672, 10.83], [3.029, 1.208, 6.854], [2.25, 8.177, 12.933], [5.744, 10.211, 12.414], [9.407, 3.161, 12.293], [2.108, 5.174, 14.735], [7.755, 9.486, 5.656], [6.931, 1.698, 5.432], [4.658, 4.45, 11.386], [7.158, 7.962, 13.712], [6.109, 5.636, 8.064], [7.339, 0.576, 7.792], [10.176, 2.594, 10.914], [2.779, 5.827, 8.67], [5.842, 5.8, 6.477], [6.678, 1.872, 8.559], [9.803, 2.257, 8.237], [6.895, 0.259, 6.234], [4.596, 9.102, 9.839], [-0.153, 7.132, 12.64], [1.451, 6.881, 12.399], [10.271, 7.116, 8.449], [10.006, 3.238, 6.918], [4.225, 9.996, 12.977], [4.751, 4.491, 12.999], [5.298, 10.439, 6.236], [5.618, 5.559, 10.726], [6.654, 2.346, 11.411], [10.113, 4.796, 7.364], [2.876, 5.554, 7.07], [8.895, 7.682, 9.107], [7.24, 1.747, 10.04], [7.802, 3.288, 11.997], [5.712, 9.811, 10.832], [9.28, 8.223, 11.964], [9.695, 2.016, 13.378], [8.03, 8.326, 7.902], [1.547, 0.939, 15.14], [1.516, 6.285, 6.485], [9.541, 9.581, 12.721], [2.81, 9.538, 12.247], [4.183, 9.732, 8.401], [5.271, 3.03, 10.952], [0.881, 2.665, 6.269], [4.234, 6.1, 6.346], [9.403, 8.524, 10.378], [5.794, 7.187, 14.057], [3.228, 9.146, 10.721], [2.049, 5.333, 10.01], [3.01, 3.944, 6.876], [10.464, 6.344, 7.025], [6.355, 4.455, 5.662], [4.367, 0.51, 7.439], [5.466, 4.536, 16.548], [1.78, 0.222, 12.558], [6.226, 6.391, 9.49], [2.219, 2.569, 7.188], [7.271, 3.165, 6.076], [0.326, 2.928, 9.462], [5.291, 7.709, 9.45], [9.401, 7.14, 6.019], [5.075, 1.674, 8.342], [0.678, 4.516, 9.751], [8.936, 9.376, 24.412], [5.128, 2.43, 18.685], [3.65, 6.764, 21.132], [5.436, 7.912, 23.019], [0.054, 2.732, 19.303], [1.936, 0.135, 22.832], [1.936, 2.66, 23.02], [7.186, 0.169, 24.788], [8.456, 4.914, 20.502], [1.906, 6.586, 19.012], [1.998, 3.564, 14.932], [7.185, 6.794, 23.308], [3.684, 5.42, 24.78], [9.273, 5.265, 16.48], [5.333, 5.391, 14.638], [1.936, 9.377, 24.413], [3.687, 8.228, 24.84], [8.934, 0.129, 22.829], [3.682, 8.151, 19.162], [6.986, 1.302, 21.098], [10.186, 7.497, 17.978], [8.332, 7.614, 14.765], [9.161, 9.14, 20.315], [7.483, 4.462, 16.937], [3.686, 0.17, 24.783], [1.936, 7.91, 23.021], [6.782, -0.038, 17.569], [5.436, 5.386, 22.827], [2.059, 5.374, 20.726], [3.686, 1.545, 23.313], [8.936, 2.655, 23.024], [5.436, 4.129, 24.409], [7.183, 2.979, 24.838], [3.684, 6.796, 23.31], [0.507, 5.763, 17.552], [7.185, 8.228, 24.835], [5.516, 5.992, 20.524], [7.536, 2.571, 16.763], [0.187, 2.976, 24.838], [7.343, 6.544, 21.192], [5.437, 9.378, 24.412], [8.937, 7.907, 23.02], [0.183, 5.418, 24.788], [8.831, 0.53, 20.727], [10.05, 4.776, 19.001], [8.939, 5.379, 22.828], [0.161, 8.015, 19.801], [1.93, 5.384, 22.83], [3.686, 2.979, 24.838], [0.262, 1.205, 21.064], [4.137, 4.278, 18.1], [0.185, 6.79, 23.314], [1.835, 9.087, 19.973], [5.44, 2.544, 20.663], [4.073, 4.329, 20.188], [0.186, 8.226, 24.84], [7.185, 5.42, 24.78], [3.683, 1.691, 21.237], [1.935, 4.128, 24.412], [7.185, 1.542, 23.314], [9.37, 0.877, 18.834], [6.595, 4.133, 20.852], [0.186, 1.542, 23.312], [5.436, 2.662, 23.018], [1.444, 3.592, 20.44], [3.957, -0.206, 19.458], [0.24, 6.496, 21.12], [5.438, 0.136, 22.831], [8.936, 4.127, 24.412], [0.184, 0.167, 24.784], [7.333, 5.311, 18.757], [4.807, 0.449, 17.752], [7.376, 5.018, 14.868], [0.836, 5.942, 15.436], [10.325, 2.549, 17.18], [8.571, 0.955, 17.036], [-0.014, 0.35, 13.922], [6.726, 9.503, 13.467], [3.764, 1.581, 16.467], [1.766, 1.479, 18.685], [3.303, 1.798, 13.965], [9.269, 5.818, 14.524], [6.619, 8.041, 17.808], [8.921, 2.962, 20.396], [5.577, 8.012, 19.806], [2.204, 4.193, 17.57], [3.485, 5.759, 15.306], [1.721, 2.244, 16.669], [4.546, 6.176, 18.533], [4.396, 8.884, 17.413], [9.435, 0.02, 15.566], [1.946, 5.57, 13.164], [2.224, 0.572, 20.446]]}, "run_times": ["melt and quench of 2 cells with the learned potential PET-MAD, 64 runs (166 atoms): 2,293 to 5,320 s each on 4 vCPUs (AMD EPYC, Intel Xeon).", "r²SCAN relaxation, 128 runs (166 atoms): 128 to 1,080 s each on 16 vCPUs (AMD EPYC, Intel Xeon).", "HSE06 single point, 4 runs (166 atoms): 468 to 737 s each on 16 vCPUs (AMD EPYC, Intel Xeon)."]}